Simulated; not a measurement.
{"formula": "La6SnSb2Te3", "space_group": "C2/m", "property": "Mössbauer parameters", "of": {"nucleus": "121Sb"}, "method": {"name": "r²SCAN+rVV10", "program": "dft", "known_error": "In our tests its isomer shifts missed 16 measured ones by 0.5 mm/s on average, and its quadrupole couplings missed 83 measured ones of various elements, three of them Sb's, by 10% in the median."}, "notes": ["The parameters are for atoms at rest. Velocities are for the γ ray of 37.13 keV. The coupling is eQVzz, for the ground level's tabulated quadrupole moment Q of −543 mb (Stone, IAEA, INDC(NDS)-0833, 2021).", "The isomer shift is against InSb, from the density at the nucleus by a straight line that is fitted to the measured shifts of 16 sites. In our tests that line put InSb itself at +0.47 mm/s, and not at zero. How well it ranks similar crystals hasn't been tested.", "Spin–orbit coupling is left out, which can move the gradients at and beside Sn, Sb and Te. In our tests it moved some heavy elements' by next to nothing, and Bi's in Bi₂Se₃ by over half."], "values": {"sites": {"Sb": {"isomer_shift_mm_per_s": 1.19, "quadrupole_coupling_mm_per_s": -0.8, "Vzz_1e21_V_per_m2": 1.82, "asymmetry": 0.32, "Vzz_axis": "at 55° to its shortest bond (to La)"}}}, "structure": {"cell": {"a": 20.069, "b": 4.611, "c": 9.199, "beta": 103.2}, "sites": [["La", "4i", 0.1634, 0, 0.0867], ["La", "4i", 0.1684, 0, 0.5786], ["La", "4i", 0.4986, 0, 0.7574], ["Sn", "2a", 0, 0, 0], ["Sb", "4i", 0.3329, 0, 0.6657], ["Te", "2c", 0, 0, 0.5], ["Te", "4i", 0.3325, 0, 0.1671]], "relaxed_in": "r²SCAN+rVV10", "starting_structure": "a calculated one from the Alexandria database"}, "ground_state": {"method": "r²SCAN+rVV10", "program": "dft", "energy_above_hull_meV_per_atom": 5, "magnetic_order": "none"}, "notes_on_the_results": {"notes": ["By Löwdin's projections, Sb's valence shell holds 1.53 s and 3.90 p electrons, of which the p orbital along the axis of Vzz holds 1.31 electrons, and the two across it 1.29 each on average. These counts move charge from anions to cations, so they compare only between sites with like neighbours, and to about 0.03 electron. In our tests an imbalance of under 0.2 electron followed the gradient poorly. In a few test crystals an s electron was worth about −19 mm/s of shift, and a p electron +1."]}, "run_times": {"this_property": ["r²SCAN+rVV10 single point with electric field gradients, 2 runs (12 atoms): 25 s (240 k-points) and 54 s (576 k-points) on 16 vCPUs.", "r²SCAN+rVV10 single point (12 atoms, 240 k-points): 37 s on 16 vCPUs (AMD EPYC).", "Together these used 31 vCPU-minutes."]}}